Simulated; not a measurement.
{"formula": "CsCuSbSe3", "space_group": "P2_1/m", "property": "orbital make-up of the electronic states", "method": {"name": "r²SCAN+rVV10, with Löwdin's projections of the states", "program": "our DFT code", "known_error": "In our tests on 61 crystals, our DFT code and VASP agreed within 0.05 eV on a centre and 1 point on a share nine times in ten, but another choice of orbitals often changes a share by 10 to 60% of itself, and typically moves a centre by 0.1 eV, or by 0.3 for an early metal's d and 0.7 for a metal's p."}, "notes": ["Our DFT code projects the states on free atoms' orbitals, made orthogonal by Löwdin's method, and our own script averages over energy, so counts and shares are approximate.", "A shell's centre is the mean energy of the middle 80% of its filled states, over all its element's atoms, and its marks are the means around their 10% and 90% points. Its count includes its share of the bonds, so a formally empty shell has one too.", "Energies are from the Fermi level, and states are counted down to −12 eV, or −17 for Cs 5p, Sb 5s, Sb 5p and Se 4p. A shell may have gaps between its marks, so its centre is a mean and needn't be a level. Weight in a distant band can pull a mark far out, and the centre too.", "Densities of states are of both spins, and are converged to about 5%, except beside narrow peaks and in dips. Those at the Fermi level are averaged over about 0.1 eV, so beside a steep edge they take in its tail.", "The empty d shell of Cs isn't projected on, though those of Ca, Sr and Ba are. So the other atoms' figures take in part of that weight, and can read up to about a fifth higher than they would beside one of those three.", "The rest of the states lies in shells that aren't named, such as most elements' outer s, or in no orbital, as between the atoms. Most metals' empty p shells aren't projected on, so their neighbours' counts and shares take in part of that weight.", "These states are calculated without spin–orbit coupling, which would split Cs 5p, Sb 5p and Se 4p."], "structure": {"cell": {"a": 9.784, "b": 3.995, "c": 9.819, "beta": 113.17}, "sites": [["Cs", "2e", 0.2115, 0.25, 0.2496], ["Cu", "2e", 0.0689, 0.25, 0.5797], ["Sb", "2e", 0.6704, 0.25, 0.1418], ["Se", "2e", 0.1265, 0.25, 0.8515], ["Se", "2e", 0.5233, 0.25, 0.832], ["Se", "2e", 0.8015, 0.25, 0.4527]], "relaxed_in": "r²SCAN+rVV10", "starting_structure": "a calculated one from the Alexandria database"}, "values": {"filled_shells": {"Cs 5p": {"electrons_per_atom": 6.0, "centre_eV": -8.78, "lower_mark_eV": -9.2, "upper_mark_eV": -8.4}, "Cu 3d": {"electrons_per_atom": 9.7, "centre_eV": -2.34, "lower_mark_eV": -3.7, "upper_mark_eV": -0.9}, "Sb 5s": {"electrons_per_atom": 1.8, "centre_eV": -8.58, "lower_mark_eV": -13.3, "upper_mark_eV": -0.9}, "Sb 5p": {"electrons_per_atom": 2.4, "centre_eV": null, "lower_mark_eV": null, "upper_mark_eV": -2.5}, "Se 4p": {"electrons_per_atom": 4.7, "centre_eV": -2.69, "lower_mark_eV": -5.4, "upper_mark_eV": -0.6}}, "states_at_the_fermi_level_per_eV_per_atom": 0.57, "mean_states_per_eV_per_atom_in_ranges_from_the_fermi_level": {"−1.5 to 0 eV": 0.69, "−0.3 to 0 eV": 0.57, "0 to 0.3 eV": 0.45, "0 to 1.5 eV": 0.11}, "shares_at_the_fermi_level_percent": {"Se 4p": 67, "Cu 3d": 14, "Sb 5s": 14, "Sb 5p": 1, "the rest": 4}, "states_at_the_fermi_level_per_eV_per_atom_of_its_element": {"Cu 3d": 0.48, "Sb 5s": 0.47, "Sb 5p": 0.036, "Se 4p": 0.76}}, "ground_state": {"method": "r²SCAN+rVV10", "program": "our DFT code", "energy_above_hull_meV_per_atom": 47, "magnetic_order": "none"}, "notes_on_the_results": {"notes": ["Part of Sb 5p lies far down, among the s bands, which pull its lower mark down to −12.4 eV, and can pull its centre too, which comes out at −4.82 eV, so neither is given as a value.", "Within 1.5 eV of the Fermi level the density of states, per eV and atom and averaged over about 0.1 eV, is highest (1.05) at the lower end of that range. Unaveraged, it is under 0.002, as in a gap or a very light band, from about +0.48 to +1.68 eV."]}, "run_times": {"this_property": ["Our DFT code, r²SCAN+rVV10 single point with density of states (12 atoms, 144 k-points, 1,088-point k-mesh for the density of states): 2.0 min on 16 vCPUs (Intel Xeon)."]}}